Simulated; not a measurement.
{"formula": "Y6Ge2PTe3", "space_group": "C2/m", "property": "relaxed structure and formation energy", "method": {"name": "r²SCAN+rVV10", "program": "dft"}, "notes": ["A learned potential took the relaxation's first steps, and DFT finished it. No distortion of lower symmetry was looked for, except any that an order of spins or orbitals brings, so the crystal may be unstable against one.", "The values with spin–orbit coupling rest on a further run, with no atom moved. All the others leave it out.", "The hull is built from a list of measured and predicted phases of these elements, in the same method. Most of those were relaxed by a learned potential and then loosely by DFT, which in a few left the potential's cell as it was.", "In our tests the cohesive energies of 22 transition metals missed by 0.4 eV per atom on average, and a compound carries its elements' errors in proportion.", "The states at the Fermi level are averaged over about 0.1 eV.", "A label such as Y1 counts that element's sites, in the structure's order.", "Our list of phases has no other structure of this formula, so none was compared."], "structure": {"cell": {"a": 18.573, "b": 4.196, "c": 8.541, "beta": 104.77}, "sites": [["Y", "4i", 0.1588, 0, 0.0996], ["Y", "4i", 0.1732, 0, 0.5658], ["Y", "4i", 0.4925, 0, 0.7698], ["Ge", "4i", 0.3342, 0, 0.6689], ["P", "2a", 0, 0, 0], ["Te", "2c", 0, 0, 0.5], ["Te", "4i", 0.334, 0, 0.1663]], "relaxed_in": "r²SCAN+rVV10", "before_relaxation": {"source": "a calculated one from the Alexandria database", "space_group": "C2/m", "cell": {"a": 18.648, "b": 4.213, "c": 8.59, "beta": 104.8}, "sites": [["Y", "4i", 0.1582, 0, 0.0987], ["Y", "4i", 0.1729, 0, 0.5657], ["Y", "4i", 0.4929, 0, 0.7712], ["Ge", "4i", 0.3341, 0, 0.669], ["P", "2a", 0, 0, 0], ["Te", "2c", 0, 0, 0.5], ["Te", "4i", 0.3337, 0, 0.1663]]}}, "values": {"formation_energy_eV_per_atom": -1.571, "energy_above_hull_meV_per_atom": 1, "cohesive_energy_eV_per_atom": 5.34, "band_gap_eV": 0.0, "states_at_fermi_level_per_eV_per_atom": 0.2, "unenhanced_sommerfeld_coefficient_mJ_per_K2_per_mol_of_atoms": 0.47, "density_g_per_cm3": 5.64, "volume_Å3_per_atom": 26.82, "magnetic_order": "none", "formation_energy_with_spin_orbit_eV_per_atom": -1.567, "band_gap_with_spin_orbit_eV": 0.0, "states_at_fermi_level_with_spin_orbit_per_eV_per_atom": 0.2, "dimensions_of_bonding": 3, "is_polar": false, "nearest_neighbours_Å": {"Y–Ge": 2.85, "Y–P": 2.85, "Y–Te": 3.12}, "neighbours": {"Y1": "1 P at 2.85 Å, 2 Ge at 2.86 Å and 3 Te (2 at 3.12 and 1 at 3.16 Å) [YPTe₃, all to one side, with angles of 84, 85, 91 and 173°]", "Y2": "3 Ge (2 at 2.88 and 1 at 2.89 Å) and 3 Te (1 at 3.12 and 2 at 3.13 Å)", "Y3": "1 Ge at 2.85 Å, 2 P at 2.85 Å and 3 Te (1 at 3.13 and 2 at 3.15 Å)", "Ge": "6 Y at 2.85 to 2.89 Å [octahedron, angles 86 to 94°]", "P": "6 Y at 2.85 Å [PY₆ octahedron, angles 85 to 95°]", "Te1 and Te2": "6 Y at 3.12 to 3.16 Å [TeY₆ octahedron, angles 84 to 96°]"}, "shortest_distances_of_other_pairs_Å": {"Y–Y": 3.87}, "lowest_mixture_of_other_formulas": [{"formula": "Y8Ge3PTe4", "space_group": "R-3m", "share_of_atoms": 0.889, "formation_energy_eV_per_atom": -1.539, "structure_is_from": "Alexandria"}, {"formula": "Y2PTe", "space_group": "P6_3/mmc", "share_of_atoms": 0.111, "formation_energy_eV_per_atom": -1.838, "structure_is_by_analogy": true}], "energy_above_that_mixture_meV_per_atom": 1}, "notes_on_the_results": {"notes": ["Through its 1 P and 3 Te, Y1 shares edges with 5 Y, and corners with 10 Y (Y–P/Te–Y 84 to 180°). Through its 3 Te, Y2 shares edges with 3 Y, and corners with 9 Y (Y–Te–Y 84 to 180°). Through its 2 P and 3 Te, Y3 shares edges with 8 Y, and corners with 9 Y (Y–P/Te–Y 84 to 180°). That count leaves out Ge.", "The formation energy is relative to hcp Y (ferromagnetic in r²SCAN+rVV10, unlike the real metal; the moments lower that metal by about 40 meV per Y atom), diamond Ge, black P (measured enthalpies usually start from red P or else from white P, which lies higher) and trigonal Te.", "The relaxed crystal is itself among the listed phases, one from Alexandria.", "No lower state came from starting with parallel spins."], "on_the_method": {"known_error": "On compounds with a large volume per atom in our tests, it missed measured formation enthalpies by 0.06 eV per atom and volumes by 1.7% on average. Its competing phases and elements may have used any of our builds. Put on one zero, their energies agreed within 0.13 meV per atom in nine of ten, but about one magnetic run in fifty ended in another state."}}, "run_times": {"relaxation_and_ground_state": ["The learned potential PET-MAD, first guess at the structure, which DFT may not use (12 atoms): 23 s on 4 vCPUs (AMD EPYC).", "r²SCAN+rVV10 single point (12 atoms, 36 k-points, spin-polarised): 19 s on 4 vCPUs (AMD EPYC).", "r²SCAN+rVV10 single point, 4 runs (12 atoms): from 8 s (108 k-points, light settings) to 16 s (288 k-points) on 16 vCPUs (AMD EPYC), summing to 48 s.", "r²SCAN+rVV10 relaxation (12 atoms, 135 k-points, 5 steps): 16 s on 16 vCPUs (AMD EPYC).", "r²SCAN+rVV10 single point with band energies (12 atoms, 160 k-points, bands at 225 k-points): 13 s on 16 vCPUs (AMD EPYC).", "r²SCAN+rVV10 single point with density of states (12 atoms, 80 k-points, 640-point k-mesh for the density of states): 22 s on 16 vCPUs (AMD EPYC).", "r²SCAN+rVV10+SOC single point with density of states (12 atoms, 80 k-points, 640-point k-mesh for the density of states): 65 s on 16 vCPUs (AMD EPYC).", "Together these used 47 vCPU-minutes."]}}